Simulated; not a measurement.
{"subject": "A step of wet etching: the Si–C bond of SiF₃–C₆H₅, attacked in water by HF, with 3 further water molecules", "context": "The cluster is a free molecule that stands for one site of a low-k film, as made or after a plasma, with no lattice to hold it. The etchant is met in dilute HF. Clusters and etchants are crossed systematically, so this needn't be a workable etch, and one step's rate isn't a film's etch rate.", "cluster_smiles": "F[Si:1](F)(F)[c:2]1ccccc1", "etchant_smiles": "[FH:3]", "numbered_atoms": "1 is the centre, 2 leaves it, and 3 or an atom like it attacks. Protons on N, O, S and halogens are free to move, so the names are of the starting forms.", "total_charge": 0, "method": {"search": "A learned potential (OrbMol-v2), with a correction for the solvent that we fitted to DFT, searched at random for the complexes, intermediates and saddles, with protons passing directly or by way of the other molecules. It kept only paths on which the named etchant breaks the named bond, though a water may bind the centre too, and which leave the cluster's other bonds whole. So an attack by another of the molecules, on another bond or on a capping group may be faster. Most of that search ran on a quicker network that we taught to copy the potential, which then refined the lowest. All structures are closed shells, so no path by way of radicals, or of the solid's own electrons and holes, was searched.", "structures_and_vibrations": "B3LYP-D4 in PySCF, in a C-PCM continuum of water with SMD's radii (but at least 2 Å for metals), then converged the lowest candidates, followed each saddle downhill to both its ends by relaxations in short steps, and gave the vibrations, by differences of its forces. Its basis is def2-SVP on H to F, and def2-TZVP on heavier atoms without the main groups' f functions, with diffuse functions on N, chalcogens and halogens. Every structure, vibration and energy here is from DFT or beyond. ", "energies": "Final energies are single points by PySCF, in the def2-TZVPD basis with density fitting, in SMD's continuum of water at 25 °C, with SMD18's radii for Br and I and at least 2 Å for each metal. Elements past Kr have def2's scalar-relativistic core potentials, and there is no other relativity, no spin–orbit coupling and no counterpoise correction. The second continuum is C-PCM, with 1.2 times the van der Waals radii (1.32 Å for H, and at least 2.4 Å for metals) and no surface tensions. The values in a vacuum are on the same structures. There most ions with two or more negative charges don't bind their last electrons, which only the basis holds in. CCSD(T) is a composite estimate of its basis limit in a vacuum, with ωB97M-V's solvation energy added: Hartree–Fock in quadruple zeta, MP2's correlation extrapolated from triple and quadruple zeta (both by PySCF), and Psi4's DLPNO-CCSD(T) less its local MP2 in triple zeta, with its normal cut-offs, but for a tight one on pairs and looser ones on triples. The bases are jun-cc-pV(n+d)Z for H, B to F and Al to Cl, cc-pwCVnZ for the d block, and aug-cc-pwCVnZ less its highest diffuse shell for the heavier p block, with core potentials from Cu on. The d block's outer cores and the heavier p block's d shells are correlated, and other cores are frozen. On 14 small reactions of ours, the local approximation was 0.014 eV (0.6% of their mean size) from canonical CCSD(T) on average, and at most 0.04 eV (3%), and bound every complex a little too weakly.", "charges_and_bond_orders": "Charges, Wiberg's bond orders (both in intrinsic atomic orbitals) and frontier levels are ωB97M-V's in SMD. Atoms are numbered by their lines in that point's own structure, and angles are in degrees.", "free_energies": "A free energy adds to each method's energy the zero-point and thermal terms of a rigid rotor and harmonic oscillator, with Grimme's free-rotor entropy for soft modes, at 1 mol/L. Each state is the lowest arrangement that was found for it, with no symmetry number or entropy of conformers, so values are for one bond. Changes of conformer and of hydrogen bonds, the moves of protons away from an intermediate's centre or within the reactants' and products' complexes, and a metal's uptake of water are all taken to be fast.", "barriers_and_rates": "The barrier is the largest rise in free energy along the path, from the separate reactants, their complex, or any intermediate that is reached before that rise's top. B3LYP-D4, with estimated thermal terms, judges which minima off the path are so reached. But where such a minimum seemed deep enough to raise the barrier, and its way in lay within about 30 kJ/mol of that top, ωB97M-V at 25 °C settles it for all methods. Every method's barrier is along the path that is lowest by ωB97M-V, which needn't be its own lowest. Rates are Eyring's, with no tunnelling or recrossing. The continuum is that of pure water at 25 °C at every temperature, which is a rough stand-in for a hot or concentrated bath, and its own entropy is counted in the energy. Bringing molecules together costs a gas's entropy here, so a barrier from the separate reactants probably grows too fast with temperature, by roughly 15 kJ/mol in 100 K, and these rates give no reliable activation energy."}, "known_errors": "These calculations missed their check against measurements, in every method. On 31 measured rates of molecules in water, ωB97M-V's barriers are 13 kJ/mol (17%) off on average, which is over a hundredfold in rate. It orders 49 of 53 clearly different pairs of molecules' rates rightly, but its differences are about as far off as the measured ones are large. Against 19 etch rates of Si, Ge and their compounds, each taken as one site's barrier, it's 27 kJ/mol (30%) off, and orders only 16 of 21 clear pairs rightly, so it doesn't predict selectivities. Its 22 activation energies are 30 kJ/mol (51%) too low on average. No molecule tested an oxidation, fluoride's attack on Si, or any bond of Si or Ge but Si–O, and nothing tested HfO₂, ZrO₂, a low-k film or any III–V compound but AlN. In our own tests, three new searches in place of the one, with an earlier and less thorough way of following them up, moved 102 barriers by 4 kJ/mol (6%) on average, 13 of them by over 10, and by at most 26. Converging and vibrating the structures again in a triple-zeta basis on every atom moved 21 smaller cases' barriers by 1.2 kJ/mol (1.4%) on average, and by at most 4. The forces leave out the grid's response. Adding it, on a finer grid, moved 34 structures' free energies by 0.3 kJ/mol on average (0.4% of a typical barrier), and by at most 3.", "separate_reactants": {"about": "The zero of every level is the cluster alone at 1 mol/L, and the etchant together with its waters at 1 mol/L, each in the continuum.", "cluster": {"centre": "Si2", "centre's_charge": 2.03, "centre's_neighbours": [{"atoms": "Si2–C5", "group": "C(C)(C), which leaves", "length_ang": 1.817, "bond_order": 0.8, "charge": -0.51}, {"atoms": "Si2–F1", "group": "F", "length_ang": 1.599, "bond_order": 0.66, "charge": -0.57, "hydrogen_bonds_accepted": 0, "angle_from_the_leaving_atom": 114}, {"atoms": "Si2–F3", "group": "F", "length_ang": 1.595, "bond_order": 0.66, "charge": -0.57, "hydrogen_bonds_accepted": 0, "angle_from_the_leaving_atom": 113}, {"atoms": "Si2–F4", "group": "F", "length_ang": 1.596, "bond_order": 0.66, "charge": -0.57, "hydrogen_bonds_accepted": 0, "angle_from_the_leaving_atom": 113}], "highest_filled_eV": -9.658, "lowest_empty_eV": 0.837, "imaginary_modes_counted_as_real_per_cm": ["10i"]}, "etchant_with_its_waters": {"molecules": "HF + 3 H₂O", "highest_filled_eV": -11.694}}, "mechanism": "associative: the centre takes a new group, and the bond breaks afterwards", "lowest_path_found": [{"point": "the reactants' complex", "molecules": "SiC₆H₅F₃ + HF + 3 H₂O", "free_energy_at_25_C_kJ_per_mol": {"ωB97M-V": 22.4, "PBE0-D3(BJ)": 24.2, "r²SCAN-D4": 20.0, "LC-ωPBE-D3(BJ)": 23.9, "ωB97M-V in C-PCM": 31.1}, "energy_without_thermal_terms_by_ωB97M-V_kJ_per_mol": -28.5, "centre": "Si2", "centre's_charge": 2.02, "centre's_neighbours": [{"atoms": "Si2–C5", "group": "C(C)(C), which leaves", "length_ang": 1.819, "bond_order": 0.8, "charge": -0.49}, {"atoms": "Si2–F1", "group": "F", "length_ang": 1.594, "bond_order": 0.66, "charge": -0.57, "hydrogen_bonds_accepted": 0, "angle_from_the_leaving_atom": 114}, {"atoms": "Si2–F3", "group": "F", "length_ang": 1.593, "bond_order": 0.66, "charge": -0.57, "hydrogen_bonds_accepted": 0, "angle_from_the_leaving_atom": 114}, {"atoms": "Si2–F4", "group": "F", "length_ang": 1.603, "bond_order": 0.65, "charge": -0.57, "hydrogen_bonds_accepted": 0, "angle_from_the_leaving_atom": 112}], "imaginary_modes_counted_as_real_per_cm": ["16i"]}, {"point": "saddle 1", "what": "Between the two ends of its descents, Si2–F11 forms and H20 moves from F11 to O13.", "unstable_mode_per_cm": "200i", "that_mode_mostly_changes": ["Si2–F11", "F11–H20", "O13–H20"], "free_energy_at_25_C_kJ_per_mol": {"ωB97M-V": 32.1, "PBE0-D3(BJ)": 35.5, "r²SCAN-D4": 28.6, "LC-ωPBE-D3(BJ)": 33.4, "ωB97M-V in C-PCM": 41.0}, "energy_without_thermal_terms_by_ωB97M-V_kJ_per_mol": -17.3, "centre": "Si2", "centre's_charge": 1.98, "centre's_neighbours": [{"atoms": "Si2–C5", "group": "C(C)(C), which leaves", "length_ang": 1.835, "bond_order": 0.78, "charge": -0.46}, {"atoms": "Si2–F1", "group": "F", "length_ang": 1.607, "bond_order": 0.64, "charge": -0.57, "hydrogen_bonds_accepted": 0, "angle_from_the_leaving_atom": 119}, {"atoms": "Si2–F3", "group": "F", "length_ang": 1.599, "bond_order": 0.66, "charge": -0.57, "hydrogen_bonds_accepted": 0, "angle_from_the_leaving_atom": 119}, {"atoms": "Si2–F4", "group": "F", "length_ang": 1.628, "bond_order": 0.6, "charge": -0.6, "hydrogen_bonds_accepted": 0, "angle_from_the_leaving_atom": 104}, {"atoms": "Si2–F11", "group": "F", "length_ang": 2.352, "bond_order": 0.16, "charge": -0.61, "hydrogen_bonds_accepted": 1, "angle_from_the_leaving_atom": 83}], "other_changing_bonds": [{"atoms": "F11–H20", "length_ang": 1.159, "bond_order": 0.39}, {"atoms": "O13–H20", "length_ang": 1.188, "bond_order": 0.44}]}, {"point": "intermediate 1", "what": "an adduct", "molecules": "SiC₆H₅F₄⁻ + H₃O⁺ + 2 H₂O", "free_energy_at_25_C_kJ_per_mol": {"ωB97M-V": 8.7, "PBE0-D3(BJ)": 12.8, "r²SCAN-D4": 6.5, "LC-ωPBE-D3(BJ)": 9.0, "ωB97M-V in C-PCM": 24.6}, "energy_without_thermal_terms_by_ωB97M-V_kJ_per_mol": -53.1, "centre": "Si2", "centre's_charge": 1.95, "centre's_neighbours": [{"atoms": "Si2–C5", "group": "C(C)(C), which leaves", "length_ang": 1.864, "bond_order": 0.73, "charge": -0.45}, {"atoms": "Si2–F1", "group": "F", "length_ang": 1.652, "bond_order": 0.58, "charge": -0.59, "hydrogen_bonds_accepted": 1, "angle_from_the_leaving_atom": 119}, {"atoms": "Si2–F3", "group": "F", "length_ang": 1.637, "bond_order": 0.61, "charge": -0.59, "hydrogen_bonds_accepted": 0, "angle_from_the_leaving_atom": 122}, {"atoms": "Si2–F4", "group": "F", "length_ang": 1.691, "bond_order": 0.53, "charge": -0.64, "hydrogen_bonds_accepted": 0, "angle_from_the_leaving_atom": 95}, {"atoms": "Si2–F11", "group": "F", "length_ang": 1.761, "bond_order": 0.45, "charge": -0.61, "hydrogen_bonds_accepted": 1, "angle_from_the_leaving_atom": 92}]}, {"point": "saddle 2", "what": "Between the two ends of its descents, Si2–C5 breaks, H25 moves from O12 to O14 and H26 moves from O14 to C5.", "unstable_mode_per_cm": "466i", "that_mode_mostly_changes": ["O14–H26", "C5–H26"], "free_energy_at_25_C_kJ_per_mol": {"ωB97M-V": 111.1, "PBE0-D3(BJ)": 109.5, "r²SCAN-D4": 93.3, "LC-ωPBE-D3(BJ)": 113.7, "ωB97M-V in C-PCM": 119.6}, "energy_without_thermal_terms_by_ωB97M-V_kJ_per_mol": 59.7, "centre": "Si2", "centre's_charge": 2.0, "centre's_neighbours": [{"atoms": "Si2–C5", "group": "CH(C)(C), which leaves", "length_ang": 1.948, "bond_order": 0.57, "charge": -0.55}, {"atoms": "Si2–F1", "group": "F", "length_ang": 1.637, "bond_order": 0.61, "charge": -0.59, "hydrogen_bonds_accepted": 0, "angle_from_the_leaving_atom": 122}, {"atoms": "Si2–F3", "group": "F", "length_ang": 1.633, "bond_order": 0.61, "charge": -0.59, "hydrogen_bonds_accepted": 0, "angle_from_the_leaving_atom": 119}, {"atoms": "Si2–F4", "group": "F", "length_ang": 1.679, "bond_order": 0.53, "charge": -0.63, "hydrogen_bonds_accepted": 0, "angle_from_the_leaving_atom": 91}, {"atoms": "Si2–F11", "group": "F", "length_ang": 1.703, "bond_order": 0.5, "charge": -0.61, "hydrogen_bonds_accepted": 1, "angle_from_the_leaving_atom": 91}], "other_changing_bonds": [{"atoms": "C5–H26", "length_ang": 1.255, "bond_order": 0.53}, {"atoms": "O14–H26", "length_ang": 1.451, "bond_order": 0.24}]}, {"point": "the products' complex", "molecules": "SiH₂OF₄ + C₆H₆ + 2 H₂O", "free_energy_at_25_C_kJ_per_mol": {"ωB97M-V": -89.7, "PBE0-D3(BJ)": -79.3, "r²SCAN-D4": -93.9, "LC-ωPBE-D3(BJ)": -87.7, "ωB97M-V in C-PCM": -78.5}, "energy_without_thermal_terms_by_ωB97M-V_kJ_per_mol": -147.8, "centre": "Si2", "centre's_charge": 2.08, "centre's_neighbours": [{"atoms": "Si2–C5", "group": "CH(C)(C), which leaves", "length_ang": 3.961, "bond_order": 0, "charge": -0.19}, {"atoms": "Si2–F1", "group": "F", "length_ang": 1.626, "bond_order": 0.61, "charge": -0.59, "hydrogen_bonds_accepted": 0}, {"atoms": "Si2–F3", "group": "F", "length_ang": 1.669, "bond_order": 0.54, "charge": -0.64, "hydrogen_bonds_accepted": 0}, {"atoms": "Si2–F4", "group": "F", "length_ang": 1.67, "bond_order": 0.54, "charge": -0.64, "hydrogen_bonds_accepted": 0}, {"atoms": "Si2–F11", "group": "F", "length_ang": 1.626, "bond_order": 0.61, "charge": -0.6, "hydrogen_bonds_accepted": 0}, {"atoms": "Si2–O12", "group": "OH₂", "length_ang": 1.713, "bond_order": 0.57, "charge": -0.73, "hydrogen_bonds_accepted": 0}], "imaginary_modes_counted_as_real_per_cm": ["16i"]}], "barrier": {"at_25_C_kJ_per_mol": {"ωB97M-V": 111.1, "PBE0-D3(BJ)": 109.5, "r²SCAN-D4": 93.3, "LC-ωPBE-D3(BJ)": 113.7, "ωB97M-V in C-PCM": 119.6}, "range_over_the_methods_kJ_per_mol": 26.3, "that_range_as_percent_of_ωB97M-V's_barrier": 24, "by_ωB97M-V_it_runs": "from the separate reactants to saddle 2", "its_parts_by_ωB97M-V_kJ_per_mol": {"energy_in_a_vacuum": 84.9, "the_continuum": -25.2, "zero_point_energy": -2.2, "thermal_enthalpy": 0.2, "minus_T_times_entropy": 53.4}, "the_same_rise_by_the_structures'_B3LYP-D4_kJ_per_mol": 113.1}, "rates": [{"celsius": 25, "barrier_by_ωB97M-V_kJ_per_mol": 111.1, "log10_of_the_rate_per_second_with_1_mol_per_L_of_etchant": {"ωB97M-V": -6.7, "PBE0-D3(BJ)": -6.4, "r²SCAN-D4": -3.6, "LC-ωPBE-D3(BJ)": -7.1, "ωB97M-V in C-PCM": -8.2}, "log10_of_the_dilute_rate_constant_from_the_separate_reactants_by_ωB97M-V_L_per_mol_s": -6.7}, {"celsius": 80, "barrier_by_ωB97M-V_kJ_per_mol": 121.5, "log10_of_the_rate_per_second_with_1_mol_per_L_of_etchant": {"ωB97M-V": -5.1, "PBE0-D3(BJ)": -4.9, "r²SCAN-D4": -2.5, "LC-ωPBE-D3(BJ)": -5.5, "ωB97M-V in C-PCM": -6.4}}], "net_reaction": {"about": "That bond's reaction with the neutral reagent, between separate molecules in the continuum with no explicit water, each at 1 mol/L but for water, which is pure. Against eight measured equilibria, ωB97M-V's net reactions are 28 kJ/mol (109%) too favourable for the four in which HF replaces a borate's OH, and 6 (47%) off on average for the rest. Against the NBS tables (Wagman et al., J. Phys. Chem. Ref. Data 11, Suppl. 2, 1982), ωB97M-V in SMD hydrates a lone HF 14 kJ/mol (43%) too weakly, and a water 4 kJ/mol (16%) too strongly, which by itself makes the side with HF too high.", "smiles": "F + F[Si](F)(F)c1ccccc1 >> F[Si](F)(F)F + c1ccccc1", "free_energy_at_25_C_kJ_per_mol": {"ωB97M-V": -112.1, "PBE0-D3(BJ)": -104.6, "r²SCAN-D4": -117.7, "LC-ωPBE-D3(BJ)": -104.5, "CCSD(T)": -116.5, "ωB97M-V in C-PCM": -114.3}, "energy_without_thermal_terms_by_ωB97M-V_kJ_per_mol": -108.5}, "other_saddles_or_held_points": {"about": "These are the structures' own B3LYP-D4 energies, with no thermal terms, above the reactants' complex. None is on the paths above.", "list": [{"between": ["the reactants' complex", "an adduct"], "is_a_saddle": true, "energy_kJ_per_mol": 45.6, "changing_bonds_ang": ["Si–F 2.38", "Si–O 2.04", "F–H 1.05", "O–H 1.33"]}, {"between": ["the products' complex", "an adduct"], "is_a_saddle": true, "energy_kJ_per_mol": 96.3, "changing_bonds_ang": ["Si–C 2.00", "C–H 1.31", "O–H 1.35"]}]}, "starts_in_the_search": 5874, "series": ["SiF₃ bound to an organic group, in which what changes is the group that leaves", "SiF₃–C₆H₅ with each etchant"], "structures_ang": {"the separate cluster": ["F 2.816 1.051 -1.560", "Si 1.429 1.642 -1.027", "F 0.762 2.333 -2.300", "F 1.844 2.816 -0.029", "C 0.343 0.411 -0.250", "C 0.464 0.122 1.125", "C -0.360 -0.838 1.716", "C -1.310 -1.516 0.944", "C -1.439 -1.237 -0.421", "C -0.618 -0.278 -1.019", "H 1.200 0.648 1.739", "H -0.262 -1.056 2.782", "H -1.954 -2.266 1.409", "H -2.183 -1.766 -1.022", "H -0.730 -0.066 -2.085"], "the reactants' complex": ["F 1.563 -1.351 -2.973", "Si 1.225 0.144 -2.534", "F -0.160 0.557 -3.204", "F 2.312 1.024 -3.318", "C 1.289 0.409 -0.736", "C 0.457 1.363 -0.117", "C 0.521 1.561 1.264", "C 1.409 0.809 2.040", "C 2.242 -0.140 1.435", "C 2.185 -0.340 0.053", "F -1.023 -1.698 -1.438", "O -2.526 -0.108 1.661", "O -2.821 0.400 -1.031", "O -0.731 -1.954 0.939", "H -0.248 1.950 -0.709", "H -0.129 2.301 1.737", "H 1.453 0.961 3.121", "H 2.937 -0.727 2.041", "H 2.836 -1.088 -0.407", "H -2.112 0.663 2.079", "H 0.160 -1.666 1.200", "H -2.708 0.172 0.729", "H -2.225 -0.318 -1.328", "H -3.691 0.167 -1.390", "H -1.355 -1.268 1.315", "H -0.860 -1.823 -0.429"], "saddle 1": ["F -1.664 -0.543 2.494", "Si -2.108 -1.002 1.019", "F -2.595 -2.524 0.958", "F -3.558 -0.261 0.989", "C -1.219 -0.300 -0.424", "C -0.817 -1.101 -1.509", "C -0.195 -0.527 -2.620", "C 0.045 0.853 -2.655", "C -0.343 1.658 -1.578", "C -0.978 1.087 -0.472", "F -0.098 -2.188 1.311", "O 2.718 -0.063 -0.780", "O 1.718 -0.729 1.590", "O 0.613 1.404 2.755", "H -0.991 -2.179 -1.490", "H 0.108 -1.157 -3.460", "H 0.535 1.300 -3.524", "H -0.154 2.734 -1.602", "H -1.285 1.732 0.355", "H 0.806 -1.474 1.436", "H 2.005 0.220 -1.378", "H 3.306 0.707 -0.715", "H 1.358 0.096 2.026", "H 2.083 -0.455 0.698", "H 0.995 1.628 3.619", "H -0.283 1.084 2.955"], "intermediate 1": ["F -1.634 -0.309 2.541", "Si -1.943 -1.013 1.079", "F -2.807 -2.403 1.045", "F -3.373 -0.117 0.974", "C -1.178 -0.277 -0.453", "C -0.638 -1.090 -1.467", "C -0.056 -0.527 -2.609", "C 0.021 0.865 -2.742", "C -0.500 1.689 -1.737", "C -1.105 1.120 -0.612", "F -0.524 -2.016 1.364", "O 2.639 -0.008 -0.694", "O 1.754 -0.805 1.563", "O 0.782 1.158 2.875", "H -0.669 -2.179 -1.372", "H 0.345 -1.175 -3.393", "H 0.486 1.306 -3.628", "H -0.440 2.776 -1.834", "H -1.518 1.780 0.156", "H 0.926 -1.350 1.427", "H 1.923 0.056 -1.352", "H 3.004 0.890 -0.631", "H 1.448 0.013 2.111", "H 2.088 -0.476 0.643", "H 1.107 1.248 3.786", "H -0.138 0.842 2.958"], "saddle 2": ["F 0.368 2.666 -0.808", "Si 1.130 1.250 -1.119", "F 2.126 1.151 -2.408", "F 2.408 1.745 -0.150", "C 0.852 -0.335 -0.021", "C 2.065 -0.956 0.432", "C 2.171 -2.335 0.551", "C 1.070 -3.143 0.239", "C -0.145 -2.580 -0.181", "C -0.252 -1.206 -0.315", "F -0.177 0.828 -2.126", "O -2.592 1.700 1.273", "O -2.783 1.440 -1.439", "O -0.118 1.130 2.028", "H 2.915 -0.326 0.693", "H 3.105 -2.787 0.892", "H 1.155 -4.229 0.336", "H -1.000 -3.223 -0.399", "H -1.203 -0.769 -0.620", "H -1.875 1.266 -1.759", "H -3.225 1.071 1.652", "H 0.346 1.971 2.172", "H -2.685 1.604 0.290", "H -3.042 2.272 -1.864", "H -1.057 1.372 1.759", "H 0.444 0.423 0.892"], "the products' complex": ["F 0.648 2.624 -1.786", "Si 1.882 1.697 -1.275", "F 1.819 2.398 0.238", "F 1.906 0.884 -2.734", "C -1.738 1.227 0.263", "C -1.912 0.898 1.613", "C -1.984 -0.447 2.002", "C -1.880 -1.461 1.039", "C -1.708 -1.129 -0.309", "C -1.637 0.214 -0.697", "F 3.379 2.279 -1.528", "O 1.681 0.178 -0.508", "O 1.308 -0.196 1.951", "O 1.433 -2.079 -1.623", "H -1.992 1.688 2.363", "H -2.125 -0.704 3.055", "H -1.936 -2.509 1.343", "H -1.632 -1.920 -1.060", "H -1.499 0.471 -1.750", "H 2.018 -2.209 -2.387", "H 1.586 -0.717 -1.018", "H 1.647 -1.068 2.208", "H 0.344 -0.245 2.092", "H 0.533 -2.200 -1.969", "H 1.539 0.050 0.517", "H -1.681 2.275 -0.041"]}, "run_times": ["search by a learned potential (OrbMol-v2) plus a model of solvation (26 atoms): 787 s on 32 vCPUs (Intel Xeon).", "convergence of saddles, with the descents to their ends, by B3LYP-D4 in C-PCM water, in PySCF, 4 runs (26 atoms): 706 to 1,363 s each on 8 vCPUs (AMD EPYC).", "relaxation of the lowest candidates by B3LYP-D4 in C-PCM water, in PySCF, 6 runs (26 atoms): 59 to 560 s each on 8 vCPUs (AMD EPYC, Intel Xeon).", "vibrations by B3LYP-D4 in C-PCM water, in PySCF, 7 runs (15 to 26 atoms): 190 to 1,151 s each on 16 vCPUs (AMD EPYC).", "def2-TZVPD single points in PySCF, in four functionals in SMD water, and in ωB97M-V also in C-PCM and a vacuum, 7 runs (26 atoms): 474 to 660 s each on 8 vCPUs (AMD EPYC, Intel Xeon).", "search by a learned potential (OrbMol-v2) plus a model of solvation, 3 runs (11 to 15 atoms): 26 to 238 s each on 16 vCPUs (AMD EPYC).", "relaxation of the lowest candidates by B3LYP-D4 in C-PCM water, in PySCF, 5 runs (2 to 15 atoms): 12 to 133 s each on 4 vCPUs (AMD EPYC, Intel Xeon).", "vibrations by B3LYP-D4 in C-PCM water, in PySCF, 4 runs (2 to 12 atoms): 7 to 130 s each on 4 vCPUs (AMD EPYC).", "search by a learned potential (OrbMol-v2) plus a model of solvation, 2 runs (2 to 5 atoms): 11 to 22 s each on 4 vCPUs (AMD EPYC, Intel Xeon).", "def2-TZVPD single points in PySCF, in four functionals in SMD water, and in ωB97M-V also in C-PCM and a vacuum, 5 runs (2 to 15 atoms): 11 to 288 s each on 4 vCPUs (AMD EPYC, Intel Xeon)."]}